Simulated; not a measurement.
{"material": "monolayer MoSSe (S side down) on Al(111)", "family": "contacts to monolayer semiconductors", "design": {"channel": "S-down-MoSSe", "contact": "Al", "face": null}, "system": "monolayer MoSSe (S side down) on Al(111)", "channel": "MoSSe (S side down)", "contact": "Al", "contact_structure": "fcc", "contact_face": "(111)", "method": "One unstrained sheet on a slab of the contact, relaxed in r²SCAN+rVV10 by our DFT code, with 0.1 eV of Gaussian smearing, from a structure that the learned potential PET-MAD had chosen and relaxed. The free sheet's HSE06 band edges, with spin–orbit shifts from r²SCAN in VASP, are placed by the electrostatic potential at the sheet's innermost atoms. The values are the cells' weighted mean.", "check_against_measurements": {"summary": "Against published spectra of 18 monolayers on clean conductors (such as those of Bruix et al.), hole barriers were 0.20 eV off (root mean square, and 0.64 at worst), and the change from one channel to another 0.13 eV off, while three monolayer transistors' electron barriers (Xing et al. and Liu et al.) were 0.16 to 0.63 eV under the calculated ones. The change from one contact to another is much less sure: in those spectra it was 0.23 eV off, no better than predicting no change (0.20), and in devices, mostly of thicker flakes that were calculated as one sheet, it was 0.34 eV off against 0.42, a gain that rests on one laboratory's series, with only 5 of 14 large calculated changes measured at half their size or more. One more measured contact gave no result, as its relaxation didn't settle. A later comparison, with one spectrum each of MoSSe, WSSe, PtTe₂, phosphorene, arsenene and PbI₂ (such as that of Sakano et al.), was worse: their hole barriers were 0.38 eV off (0.73 for phosphorene), and a change of channel 0.41 eV, against 0.73 for predicting none. Beyond those, only the dichalcogenides of Mo and W, PtSe₂, InSe and GaSe were compared. The other properties, the metallic compounds and most of the other contacts weren't.", "properties": {"electron barrier": {"bar": "missed, with an error of 0.23 eV in a change of contact in spectra, against 0.20 for predicting no change, though it met the bar in devices and, over all the spectra, for a change of channel", "least_change_taken_as_resolved": "0.45 eV"}, "hole barrier": {"bar": "missed, with an error of 0.23 eV in a change of contact in spectra, against 0.20 for predicting no change, though it met the bar in devices and, over all the spectra, for a change of channel", "least_change_taken_as_resolved": "0.45 eV"}}, "failed": {"a barrier's change between two contacts, against spectra": "an error in a change of 0.23 eV, against a bar of 0.40 and 0.20 for predicting no change, though it beat that against devices"}}, "limits": "This is an ideal, clean and static contact to an undoped sheet, unlike a metal that is evaporated straight onto one. The free sheet's edges are moved rigidly, which leaves out the contact's screening of the gap and the mixing of their states. Barriers read from transistors can be far lower. Only pure Fe, Co and Ni have spin, and no charge density wave is looked for, though a contact's free top layer can relax into one. The sheet can shift one thin slab's work function by up to about 0.3 eV.", "notes": ["its edges are moved with the potential at its middle, so once carriers enter a band that lies on one side, the barriers can be off by about 0.3 eV"], "definitions": "The electron barrier is the sheet's conduction edge less the Fermi level, and the hole barrier the Fermi level less its valence edge. The spacing is between the two facing planes of atoms. The work of separation parts the two without letting either relax.", "free_sheet": {"structure": "Janus 2H", "lattice_A": [3.237, 3.237], "ionisation_energy_eV": 6.376, "electron_affinity_eV": 4.429}, "values": {"electron_barrier_eV": 0.288, "hole_barrier_eV": 1.659, "work_function_of_slab_underside_eV": 4.167, "vacuum_level_change_on_adding_sheet_eV": -0.164, "rigid_work_of_separation_J_per_m2": 0.48, "spacing_between_outer_planes_A": 2.969}, "cells": [{"contact_thickness": "4 planes", "contact_strains": [-0.0062, -0.0062], "area_A2": 27.22, "weight": 0.5, "values": {"electron_barrier_eV": 0.227, "hole_barrier_eV": 1.721, "work_function_of_slab_underside_eV": 4.118, "vacuum_level_change_on_adding_sheet_eV": -0.185, "rigid_work_of_separation_J_per_m2": 0.45, "spacing_between_outer_planes_A": 2.983}, "largest_force_eV_per_A": 0.012, "structure_from_learned_potential": {"cell_A": [[0.0, 5.606, 0.0], [-4.855, -2.803, 0.0], [0.0, 0.0, 27.14]], "symbols": ["Mo", "S", "Se", "Mo", "S", "Se", "Mo", "S", "Se", "Al", "Al", "Al", "Al", "Al", "Al", "Al", "Al", "Al", "Al", "Al", "Al", "Al", "Al", "Al", "Al"], "positions_A": [[-4.058, -0.48, 18.448], [-4.053, 1.386, 16.927], [-4.054, 1.386, 20.138], [-0.814, -0.48, 18.448], [-0.816, 1.387, 16.924], [-0.818, 1.386, 20.137], [-2.436, 2.318, 18.447], [-2.434, 4.192, 16.908], [-2.436, 4.189, 20.14], [-0.01, 2.816, 13.939], [-2.432, 1.39, 13.94], [0.011, 0.007, 13.939], [-2.43, -1.4, 14.324], [-4.046, 1.402, 11.647], [-1.618, 2.803, 11.647], [-4.046, -1.402, 11.647], [-1.618, 0.0, 11.647], [-3.237, 2.803, 9.331], [-0.809, 4.204, 9.331], [-3.237, 0.0, 9.331], [-0.809, 1.402, 9.331], [-2.428, -1.402, 7.0], [0.0, 0.0, 7.0], [-2.428, 1.402, 7.0], [0.0, 2.803, 7.0]]}, "structure_after_dft": {"cell_A": [[0.0, 5.606, 0.0], [-4.855, -2.803, 0.0], [0.0, 0.0, 27.14]], "symbols": ["Mo", "S", "Se", "Mo", "S", "Se", "Mo", "S", "Se", "Al", "Al", "Al", "Al", "Al", "Al", "Al", "Al", "Al", "Al", "Al", "Al", "Al", "Al", "Al", "Al"], "positions_A": [[-4.049, -0.477, 18.511], [-4.051, 1.392, 16.984], [-4.05, 1.392, 20.204], [-0.814, -0.477, 18.511], [-0.814, 1.392, 16.988], [-0.814, 1.392, 20.204], [-2.433, 2.328, 18.511], [-2.432, 4.196, 16.965], [-2.432, 4.195, 20.202], [-0.002, 2.804, 13.939], [-2.427, 1.398, 13.939], [0.002, 0.001, 13.939], [-2.428, -1.402, 14.168], [-4.046, 1.402, 11.626], [-1.618, 2.803, 11.626], [-4.046, -1.402, 11.626], [-1.618, 0.0, 11.626], [-3.237, 2.803, 9.308], [-0.809, 4.204, 9.308], [-3.237, 0.0, 9.308], [-0.809, 1.402, 9.308], [-2.428, -1.402, 6.957], [0.0, 0.0, 6.957], [-2.428, 1.402, 6.957], [0.0, 2.803, 6.957]]}}, {"contact_thickness": "5 planes", "contact_strains": [-0.0062, -0.0062], "area_A2": 27.22, "weight": 0.5, "values": {"electron_barrier_eV": 0.35, "hole_barrier_eV": 1.598, "work_function_of_slab_underside_eV": 4.216, "vacuum_level_change_on_adding_sheet_eV": -0.142, "rigid_work_of_separation_J_per_m2": 0.509, "spacing_between_outer_planes_A": 2.955}, "largest_force_eV_per_A": 0.01, "structure_from_learned_potential": {"cell_A": [[0.0, 5.606, 0.0], [-4.855, -2.803, 0.0], [0.0, 0.0, 29.464]], "symbols": ["Mo", "S", "Se", "Mo", "S", "Se", "Mo", "S", "Se", "Al", "Al", "Al", "Al", "Al", "Al", "Al", "Al", "Al", "Al", "Al", "Al", "Al", "Al", "Al", "Al", "Al", "Al", "Al", "Al"], "positions_A": [[-6.5, 3.728, 20.772], [-6.495, 5.594, 19.252], [-6.496, 5.593, 22.463], [-3.256, 3.728, 20.772], [-3.258, 5.594, 19.249], [-3.259, 5.594, 22.462], [-4.878, 6.524, 20.772], [-4.875, 8.399, 19.233], [-4.878, 8.397, 22.464], [-0.005, 2.792, 16.26], [-2.438, 1.414, 16.258], [-0.005, 0.0, 16.646], [-2.42, -1.397, 16.262], [-4.046, 1.402, 13.974], [-1.618, 2.803, 13.974], [-4.046, -1.402, 13.974], [-1.618, 0.0, 13.974], [-3.237, 2.803, 11.656], [-0.809, 4.204, 11.656], [-3.237, 0.0, 11.656], [-0.809, 1.402, 11.656], [-2.428, -1.402, 9.336], [0.0, 0.0, 9.336], [-2.428, 1.402, 9.336], [0.0, 2.803, 9.336], [-1.618, 0.0, 7.0], [-4.046, -1.402, 7.0], [-1.618, 2.803, 7.0], [-4.046, 1.402, 7.0]]}, "structure_after_dft": {"cell_A": [[0.0, 5.606, 0.0], [-4.855, -2.803, 0.0], [0.0, 0.0, 29.464]], "symbols": ["Mo", "S", "Se", "Mo", "S", "Se", "Mo", "S", "Se", "Al", "Al", "Al", "Al", "Al", "Al", "Al", "Al", "Al", "Al", "Al", "Al", "Al", "Al", "Al", "Al", "Al", "Al", "Al", "Al"], "positions_A": [[-6.49, 3.728, 20.873], [-6.492, 5.596, 19.344], [-6.492, 5.596, 22.568], [-3.255, 3.726, 20.873], [-3.255, 5.596, 19.346], [-3.255, 5.596, 22.567], [-4.874, 6.532, 20.873], [-4.873, 8.4, 19.327], [-4.873, 8.399, 22.567], [-0.004, 2.797, 16.321], [-2.431, 1.406, 16.32], [-0.002, -0.002, 16.573], [-2.424, -1.403, 16.321], [-4.046, 1.402, 13.973], [-1.618, 2.803, 13.973], [-4.046, -1.402, 13.973], [-1.618, 0.0, 13.973], [-3.237, 2.803, 11.623], [-0.809, 4.204, 11.623], [-3.237, 0.0, 11.623], [-0.809, 1.402, 11.623], [-2.428, -1.402, 9.273], [0.0, 0.0, 9.273], [-2.428, 1.402, 9.273], [0.0, 2.803, 9.273], [-1.618, 0.0, 6.886], [-4.046, -1.402, 6.886], [-1.618, 2.803, 6.886], [-4.046, 1.402, 6.886]]}}], "notes_on_the_results": {"notes": ["the sheet is polar, so its ionisation energy and affinity are those of the side that faces the contact; on the free sheet's far side the vacuum level differs from that side's by −0.74 eV, in r²SCAN"]}, "run_times": ["starting structure from the learned potential PET-MAD, 2 runs (25 to 29 atoms): 25 to 38 s each on 16 vCPUs (AMD EPYC).", "r²SCAN+rVV10 relaxation in our DFT code, 2 runs (25 to 29 atoms): 57 to 90 s each on 16 vCPUs (AMD EPYC, Intel Xeon).", "r²SCAN+rVV10 single point in our DFT code, 2 runs (25 to 29 atoms): 64 to 95 s each on 16 vCPUs (Intel Xeon).", "r²SCAN+rVV10 single points on the whole and its two parts in our DFT code, 2 runs (25 to 29 atoms): 45 to 72 s each on 16 vCPUs (Intel Xeon)."]}